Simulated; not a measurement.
{"material": "amorphous SiO₂/largely crystalline HfO₂ with an oxide layer of 75% Mo and 25% Te", "family": "dipole layers between amorphous silica and largely crystalline hafnia", "design": {"dopant": "Te", "codopant": "Mo", "share": 75}, "added_cations_1e14_per_cm2": {"Mo": 5.44, "Te": 1.81}, "method": "Learned potentials made this structure. NEP89 quenched the two films, and PET-MAD relaxed them, and then, with every mass set to 25 u, melted the middle of the stack at 5000 K, held it at 3200 K for 4.5 ps, cooled it to 1400 K in 9 ps and then to 100 K, and relaxed it. r²SCAN at 500 eV (PAW, Γ point, dipole correction) then relaxed it for up to 12 steps, towards 0.12 eV/Å. Atoms tagged 0 stayed where the potentials put them, and those tagged 2 moved as one body. The undoped stacks' and crystalline oxides' values were calculated beforehand in the DFT code, with the same PAW files. A threshold shift is the vacuum step of a blank, which is the same stack with a layer of HfO₂, less this stack's.", "check_against_measurements": "This method missed its check: for six elements, differences between mean shifts were 0.32 V off, where 0.25 was allowed and predicting no change gives 0.44. That supports a large change's direction, and not its size. The other quantities are unchecked. No measured shift was compared for Mo. No measured shift was compared for Te.", "limits": "There is no silicon channel, gate metal or fixed charge, and the layer was put at the interface by hand. The potentials have no explicit long-range electrostatics. PET-MAD's energies favour large dipoles more than r²SCAN's do, so it probably exaggerates differences between layers. The slab's free faces can set its gap. The melt's height is fixed by an assumed volume for each oxide, which the added thickness mostly repeats.", "note": "This is one small glass. Its step scatters from glass to glass by 0.6 to 1.2 V, depending on the layer, so only the mean of many is a prediction. A state's shares are as the DFT code divides it among the atoms, and another division would give other shares.", "zero_of_the_shifts": "The blank only adds HfO₂ to HfO₂, which should shift nothing, yet its vacuum step lies 0.26 ± 0.05 V from that of the stack with no layer, for an unknown cause. So the zero of these shifts is unsure by about that much, and those from the blank were mostly more negative than the measured ones.", "threshold_shift_of_all_cells_V": {"mean": -0.479, "standard_error": 0.072, "cells": 123, "mean_from_the_stack_with_no_layer": -0.195}, "r2SCAN": {"vacuum_step_hafnia_less_silica_eV": -2.008, "slab_gap_eV": 2.296, "highest_filled_state_shares": {"O": 0.95, "Si": 0.05, "Hf": 0.0, "Mo": 0.0, "Te": 0.0}, "lowest_empty_state_shares": {"O": 0.41, "Si": 0.02, "Hf": 0.02, "Mo": 0.55, "Te": 0.0}, "threshold_shift_V": -0.378, "largest_force_left_eV_per_angstrom": 0.108, "dopants": {"Mo": {"effective_coordination_number": 3.58, "oxygen_bond_angstrom": 1.769, "share_of_its_oxygens_on_Si": 0.21, "share_of_its_oxygens_on_Hf": 0.42}, "Te": {"effective_coordination_number": 3.57, "oxygen_bond_angstrom": 1.966, "share_of_its_oxygens_on_Si": 0.0, "share_of_its_oxygens_on_Hf": 1.0}}, "Si_O_Si_bridges": 46, "oxygens_on_one_Si": 5, "O_O_bonds": 0}, "structure_from_the_learned_potentials": {"cell_angstrom": [10.5, 10.5, 31.0], "elements": "O Si Si Si O O O Si O O O Si Si O Si O Si Si Si O Si O O Si O O O Si Si O O O O O Si O O Si O O Si O O O O Si O O Si O O O O Si O Si O O O Si Si O O Si O O O O O O O O Hf O O Hf O O O O Hf O O Hf Hf O Hf O O O Hf O Hf O O O O O Hf O Hf O O O Hf O O Hf O O Hf Hf O O Hf O O O O Hf Hf O O O O Hf O Hf O O Hf O O O Hf O O O Hf O Hf O O Hf O O O O O O O O O Mo O Mo O O Te O Te O Mo O O O O Mo Mo O O Mo O O", "tags": "111000111110010001101110010110011100010110000011001010110000011100100001212122111212211222111112212121112212111121222211221111222212112222221121111111111111111111111111111111", "positions_angstrom": [[3.657, 3.814, 12.78], [2.972, 4.158, 11.336], [6.413, 7.316, 9.332], [1.159, 3.825, 6.162], [6.919, 7.622, 6.177], [6.469, 1.469, 6.399], [1.729, 3.082, 11.181], [8.159, 2.907, 12.056], [9.487, 9.184, 12.833], [7.865, 9.916, 11.018], [4.235, 9.604, 14.44], [8.874, 3.632, 6.487], [10.361, 4.846, 8.662], [7.395, 1.978, 18.171], [3.841, 4.795, 5.966], [1.033, 4.197, 7.748], [7.846, 0.888, 7.076], [7.104, 0.599, 10.148], [4.428, 9.498, 10.234], [4.77, 3.497, 5.566], [7.307, 5.896, 11.692], [10.179, 1.436, 10.07], [1.383, 7.835, 12.392], [8.081, 8.376, 7.061], [1.217, 0.791, 8.398], [7.276, 2.751, 13.453], [1.856, 8.238, 7.579], [0.576, 9.236, 12.41], [0.424, 0.043, 9.597], [8.982, 2.022, 6.78], [10.392, 9.069, 9.031], [7.432, 2.015, 10.941], [5.607, 8.297, 10.292], [6.871, 6.01, 10.169], [2.26, 1.358, 7.296], [3.602, 4.779, 7.565], [3.718, 9.927, 8.789], [7.954, 8.876, 12.246], [2.317, 4.683, 5.373], [10.204, 4.105, 10.068], [4.877, 8.986, 12.995], [7.567, 8.204, 8.621], [1.594, 2.268, 6.147], [10.159, 4.002, 5.536], [4.715, 6.122, 5.644], [6.066, 3.047, 6.45], [2.605, 5.746, 11.391], [5.557, 0.31, 10.011], [0.318, 7.854, 8.055], [0.245, 6.421, 8.828], [0.934, 10.079, 11.083], [8.157, 9.908, 6.52], [3.099, 1.715, 14.446], [4.162, 3.597, 8.507], [9.742, 2.624, 12.216], [2.826, 7.338, 11.719], [7.372, 3.883, 5.925], [3.384, 2.216, 8.108], [7.768, 0.681, 8.662], [3.17, 9.232, 7.413], [5.41, 7.195, 6.654], [3.983, 3.92, 10.081], [8.077, 7.27, 12.016], [0.165, 2.77, 10.872], [5.585, 6.609, 8.169], [2.811, 0.039, 6.519], [4.29, 9.98, 11.877], [9.612, 7.793, 6.934], [8.996, 4.578, 7.81], [4.389, 8.449, 6.722], [5.712, 3.369, 8.021], [1.172, 8.623, 18.165], [4.172, 0.002, 25.198], [9.535, 1.89, 21.751], [5.645, 0.003, 23.813], [8.689, 0.166, 21.539], [2.88, 8.759, 25.57], [8.165, 7.001, 23.619], [9.606, 7.258, 19.83], [7.484, 5.028, 17.858], [0.465, 5.216, 19.896], [8.168, 3.502, 23.62], [4.402, 7.248, 19.617], [4.173, 3.502, 25.201], [6.757, 5.255, 24.105], [4.333, 8.728, 21.602], [8.562, 6.737, 18.13], [5.64, 7.003, 23.811], [0.074, 1.752, 25.621], [0.073, 8.753, 25.624], [6.079, 1.665, 19.883], [1.741, 5.283, 21.957], [0.931, 0.163, 18.252], [9.545, 8.763, 21.83], [4.36, 2.501, 20.652], [2.919, 0.003, 23.613], [5.32, 8.751, 25.626], [3.061, 5.768, 14.694], [9.425, 3.502, 25.201], [10.113, 5.505, 18.12], [1.506, 5.257, 24.099], [1.886, 1.845, 21.98], [2.951, 3.57, 16.528], [4.455, 4.522, 18.722], [1.51, 1.754, 24.098], [0.389, 7.006, 23.808], [7.02, 5.322, 21.965], [6.76, 1.752, 24.106], [6.904, 3.621, 20.046], [4.705, 1.997, 18.068], [6.017, 8.803, 20.122], [8.365, 6.968, 21.552], [5.645, 3.503, 23.814], [7.286, 8.684, 18.211], [1.509, 8.755, 24.097], [0.394, 0.004, 23.808], [0.071, 5.254, 25.624], [5.318, 5.254, 25.627], [6.955, 8.548, 21.868], [2.864, 3.484, 21.517], [9.422, 7.003, 25.201], [8.171, 10.496, 23.621], [4.306, 5.272, 21.507], [3.952, 8.824, 17.421], [8.943, 7.887, 16.476], [0.529, 8.651, 20.435], [2.917, 3.505, 23.617], [9.427, 0.0, 25.2], [8.131, 5.255, 25.575], [8.134, 1.755, 25.576], [5.716, 5.266, 20.119], [2.877, 5.259, 25.57], [2.058, 3.999, 19.658], [5.168, 3.91, 15.082], [6.758, 8.753, 24.104], [2.913, 7.012, 23.615], [0.392, 3.505, 23.809], [2.881, 1.756, 25.57], [4.17, 7.004, 25.199], [5.321, 1.752, 25.627], [3.146, 6.944, 21.532], [1.789, 8.65, 22.008], [8.131, 8.752, 25.577], [8.383, 3.469, 21.532], [7.325, 10.478, 20.073], [2.299, 9.848, 19.822], [3.15, 8.252, 10.451], [7.066, 6.83, 19.844], [9.372, 3.117, 16.713], [4.86, 10.468, 19.872], [6.535, 9.002, 13.137], [8.14, 4.531, 11.867], [9.533, 3.414, 19.562], [2.934, 7.762, 18.274], [2.0, 1.829, 18.418], [2.912, 4.107, 14.531], [1.778, 6.921, 19.983], [1.266, 3.878, 14.268], [3.385, 10.457, 21.322], [2.039, 0.023, 16.306], [8.124, 9.575, 16.719], [7.645, 5.093, 15.08], [2.699, 0.089, 14.707], [9.658, 0.025, 17.211], [1.312, 10.111, 13.642], [6.961, 1.761, 21.865], [4.084, 7.572, 12.798], [3.368, 3.112, 18.18], [8.446, 3.433, 18.073], [6.086, 5.598, 12.789], [9.556, 5.209, 21.404], [6.515, 4.336, 14.097], [2.753, 6.399, 17.322], [10.23, 10.42, 19.887]]}, "structure_after_r2SCAN": {"cell_angstrom": [10.5, 10.5, 31.0], "elements": "O Si Si Si O O O Si O O O Si Si O Si O Si Si Si O Si O O Si O O O Si Si O O O O O Si O O Si O O Si O O O O Si O O Si O O O O Si O Si O O O Si Si O O Si O O O O O O O O Hf O O Hf O O O O Hf O O Hf Hf O Hf O O O Hf O Hf O O O O O Hf O Hf O O O Hf O O Hf O O Hf Hf O O Hf O O O O Hf Hf O O O O Hf O Hf O O Hf O O O Hf O O O Hf O Hf O O Hf O O O O O O O O O Mo O Mo O O Te O Te O Mo O O O O Mo Mo O O Mo O O", "tags": "111000111110010001101110010110011100010110000011001010110000011100100001212122111212211222111112212121112212111121222211221111222212112222221121111111111111111111111111111111", "positions_angstrom": [[3.702, 3.792, 12.751], [2.984, 4.136, 11.328], [6.428, 7.297, 9.326], [1.159, 3.825, 6.162], [6.919, 7.622, 6.177], [6.469, 1.469, 6.399], [1.736, 3.071, 11.177], [8.173, 2.85, 12.086], [9.596, 9.22, 12.825], [7.956, 9.929, 10.986], [4.423, 9.413, 14.411], [8.874, 3.632, 6.487], [10.361, 4.846, 8.662], [7.896, 1.766, 18.139], [3.841, 4.795, 5.966], [1.033, 4.197, 7.748], [7.846, 0.888, 7.076], [7.126, 0.586, 10.144], [4.443, 9.468, 10.223], [4.77, 3.497, 5.566], [7.391, 5.962, 11.692], [10.19, 1.417, 10.097], [1.445, 7.825, 12.379], [8.081, 8.376, 7.061], [1.217, 0.791, 8.398], [7.348, 2.695, 13.5], [1.856, 8.238, 7.579], [0.692, 9.254, 12.399], [0.442, 0.035, 9.594], [8.982, 2.022, 6.78], [10.392, 9.069, 9.031], [7.443, 2.005, 10.945], [5.632, 8.273, 10.299], [6.905, 6.002, 10.183], [2.26, 1.358, 7.296], [3.602, 4.779, 7.565], [3.718, 9.927, 8.789], [8.094, 8.866, 12.182], [2.317, 4.683, 5.373], [10.193, 4.107, 10.074], [4.994, 8.854, 12.925], [7.567, 8.204, 8.621], [1.594, 2.268, 6.147], [10.159, 4.002, 5.536], [4.715, 6.122, 5.644], [6.066, 3.047, 6.45], [2.589, 5.713, 11.371], [5.58, 0.278, 10.046], [0.318, 7.854, 8.055], [0.245, 6.421, 8.828], [1.024, 10.077, 11.055], [8.157, 9.908, 6.52], [3.505, 1.584, 14.362], [4.162, 3.597, 8.507], [9.764, 2.647, 12.222], [2.861, 7.295, 11.685], [7.372, 3.883, 5.925], [3.384, 2.216, 8.108], [7.768, 0.681, 8.662], [3.17, 9.232, 7.413], [5.41, 7.195, 6.654], [4.0, 3.906, 10.082], [8.303, 7.275, 11.885], [0.173, 2.769, 10.865], [5.585, 6.609, 8.169], [2.811, 0.039, 6.519], [4.327, 9.903, 11.896], [9.612, 7.793, 6.934], [8.996, 4.578, 7.81], [4.389, 8.449, 6.722], [5.712, 3.369, 8.021], [1.596, 8.392, 18.085], [4.674, -0.198, 25.152], [10.02, 1.662, 21.716], [6.147, -0.197, 23.767], [9.178, -0.06, 21.49], [3.382, 8.559, 25.524], [8.667, 6.801, 23.573], [10.056, 7.044, 19.762], [7.929, 4.806, 17.824], [0.924, 4.993, 19.827], [8.67, 3.302, 23.574], [4.84, 7.087, 19.56], [4.675, 3.302, 25.155], [7.259, 5.055, 24.058], [4.841, 8.495, 21.598], [9.002, 6.516, 18.062], [6.142, 6.803, 23.765], [0.576, 1.552, 25.575], [0.575, 8.553, 25.577], [6.548, 1.452, 19.825], [2.237, 5.079, 21.913], [1.413, -0.061, 18.194], [10.052, 8.53, 21.796], [4.845, 2.334, 20.578], [3.421, -0.197, 23.566], [5.822, 8.551, 25.58], [2.919, 5.597, 14.717], [9.927, 3.302, 25.155], [10.534, 5.266, 18.065], [2.008, 5.057, 24.053], [2.349, 1.671, 21.944], [3.358, 3.352, 16.544], [4.935, 4.318, 18.677], [2.012, 1.554, 24.052], [0.891, 6.805, 23.762], [7.512, 5.116, 21.918], [7.262, 1.552, 24.06], [7.401, 3.397, 20.005], [5.219, 1.795, 18.007], [6.516, 8.601, 20.071], [8.845, 6.747, 21.505], [6.147, 3.303, 23.768], [7.732, 8.479, 18.158], [2.011, 8.555, 24.05], [0.896, -0.196, 23.761], [0.573, 5.054, 25.577], [5.82, 5.054, 25.581], [7.466, 8.357, 21.812], [3.337, 3.266, 21.466], [9.924, 6.803, 25.154], [8.673, 10.296, 23.574], [4.805, 5.078, 21.447], [4.378, 8.618, 17.305], [9.39, 7.681, 16.426], [0.987, 8.419, 20.367], [3.419, 3.305, 23.57], [9.929, -0.2, 25.154], [8.633, 5.055, 25.528], [8.636, 1.555, 25.529], [6.213, 5.03, 20.062], [3.379, 5.058, 25.524], [2.527, 3.795, 19.599], [5.322, 4.06, 14.96], [7.26, 8.553, 24.058], [3.415, 6.812, 23.568], [0.894, 3.305, 23.762], [3.383, 1.555, 25.523], [4.672, 6.804, 25.153], [5.823, 1.552, 25.58], [3.628, 6.703, 21.474], [2.317, 8.52, 21.931], [8.633, 8.552, 25.531], [8.883, 3.244, 21.49], [7.809, 10.267, 20.016], [2.809, 9.521, 19.704], [3.182, 8.218, 10.423], [7.53, 6.615, 19.791], [9.843, 2.907, 16.674], [5.33, 10.247, 19.864], [6.654, 8.896, 13.04], [8.047, 4.501, 11.985], [10.019, 3.2, 19.538], [3.392, 7.581, 18.22], [2.546, 1.552, 18.455], [3.083, 3.937, 14.565], [2.229, 6.704, 19.949], [1.488, 3.406, 14.45], [3.817, 10.131, 21.27], [2.376, -0.092, 16.236], [8.582, 9.363, 16.674], [7.877, 5.034, 15.078], [2.961, -0.006, 14.603], [10.094, -0.201, 17.211], [1.486, 10.113, 13.598], [7.458, 1.55, 21.813], [4.15, 7.468, 12.73], [3.856, 2.884, 18.17], [8.932, 3.233, 18.039], [6.274, 5.855, 12.899], [10.048, 5.007, 21.363], [6.73, 4.409, 14.022], [3.222, 6.17, 17.331], [10.729, 10.205, 19.859]]}, "run_times": ["melt and quench of 2 cells with the learned potential PET-MAD, 64 runs (174 atoms): 2,649 to 7,517 s each on 4 vCPUs (AMD EPYC, Intel Xeon).", "r²SCAN relaxation, 128 runs (174 atoms): 119 to 996 s each on 16 vCPUs (AMD EPYC, Intel Xeon).", "HSE06 single point, 4 runs (174 atoms): 611 to 1,104 s each on 16 vCPUs (AMD EPYC, Intel Xeon)."]}